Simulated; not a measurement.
{"material": "amorphous SiO₂/largely crystalline HfO₂ with an oxide layer of 50% Sn and 50% W, at 10.9×10¹⁴ cations/cm²", "family": "thinner and thicker dipole layers between amorphous silica and largely crystalline hafnia", "design": {"dopant": "W", "codopant": "Sn", "share": 50, "cations": 12}, "added_cations_1e14_per_cm2": {"Sn": 5.44, "W": 5.44}, "method": "Learned potentials made this structure. NEP89 quenched the two films, and PET-MAD relaxed them, and then, with every mass set to 25 u, melted the middle of the stack at 5000 K, held it at 3200 K for 4.5 ps, cooled it to 1400 K in 9 ps and then to 100 K, and relaxed it. r²SCAN at 500 eV (PAW, Γ point, dipole correction) then relaxed it for up to 12 steps, towards 0.12 eV/Å. Atoms tagged 0 stayed where the potentials put them, and those tagged 2 moved as one body. The undoped stacks' and crystalline oxides' values were calculated beforehand in the DFT code, with the same PAW files. A threshold shift is the vacuum step of a blank, which is the same stack with a layer of HfO₂, less this stack's. The blank's layer has as many cations as this one. What HSE06 adds to the blank is taken from a blank with eight. No cell was tested for whether bonds still join the silica to the hafnia.", "check_against_measurements": "At this dose the method failed its check. With La, Al and Y, mean shifts from the blank were 0.37 V off, where predicting no shift gives 0.29, though the three came out in the measured order. From the stack with no layer, which wasn't the check's zero, they were 0.20 V off. The measured values were interpolated or scaled from other doses, and the other elements and quantities are unchecked at this one. No measured shift was compared for Sn. No measured shift was compared for W.", "limits": "There is no silicon channel, gate metal or fixed charge, and the layer was put at the interface by hand. The potentials have no explicit long-range electrostatics. PET-MAD's energies favour large dipoles more than r²SCAN's do, so it probably exaggerates differences between layers. The slab's free faces can set its gap. The melt's height is fixed by an assumed volume for each oxide, which the added thickness mostly repeats.", "note": "This is one small glass. Its step scatters from glass to glass by 0.6 to 1.2 V, depending on the layer, so only the mean of many is a prediction. A state's shares are as the DFT code divides it among the atoms, and another division would give other shares.", "zero_of_the_shifts": "The blank only adds HfO₂ to HfO₂, which should shift nothing, yet its vacuum step lies 0.41 ± 0.05 V from that of the stack with no layer, for an unknown cause. So the zero of these shifts is unsure by about that much, and those from the blank were mostly more negative than the measured ones.", "threshold_shift_of_all_cells_V": {"mean": -0.424, "standard_error": 0.084, "cells": 115, "mean_from_the_stack_with_no_layer": -0.031}, "r2SCAN": {"vacuum_step_hafnia_less_silica_eV": -1.825, "slab_gap_eV": 2.654, "highest_filled_state_shares": {"O": 0.96, "Si": 0.01, "Hf": 0.02, "W": 0.01, "Sn": 0.0}, "lowest_empty_state_shares": {"O": 0.46, "Si": 0.0, "Hf": 0.04, "W": 0.36, "Sn": 0.14}, "threshold_shift_V": 0.111, "largest_force_left_eV_per_angstrom": 0.335, "dopants": {"Sn": {"effective_coordination_number": 5.08, "oxygen_bond_angstrom": 2.027, "share_of_its_oxygens_on_Si": 0.16, "share_of_its_oxygens_on_Hf": 0.56}, "W": {"effective_coordination_number": 4.26, "oxygen_bond_angstrom": 1.816, "share_of_its_oxygens_on_Si": 0.16, "share_of_its_oxygens_on_Hf": 0.28}}, "Si_O_Si_bridges": 43, "oxygens_on_one_Si": 10, "O_O_bonds": 0}, "structure_from_the_learned_potentials": {"cell_angstrom": [10.5, 10.5, 32.0], "elements": "O Si Si O O Si Si O O Si O O O O O O Si Si O O O O O Si O O O O O Si O O Si Si Si O O O O O Si O Si O O Si O Si O O O O O O Si Si Si O Si O Si O O O O O Si Si Si O O O O O O O Hf O O Hf Hf O Hf O Hf O O Hf O O O Hf O O Hf O Hf O O Hf O O O O Hf O O O Hf Hf O O O Hf O Hf O Hf O O O Hf O Hf O Hf O O O Hf O O Hf O O Hf O Hf O O O Hf O O W O O O W O O O O O O W Sn O O Sn O O W O O O O O O O Sn O O Sn O O O Sn O O O O O W W Sn", "tags": "011101101001001000001100111100000101100011010011010001100011010011011000122121121211212112122221111211222212211222212111211221121211122122112122111111111111111111111111111111111111111111", "positions_angstrom": [[3.617, 1.126, 7.467], [0.807, 0.557, 11.581], [7.471, 1.225, 11.85], [8.088, 1.128, 10.336], [2.63, 7.328, 5.64], [5.202, 5.73, 12.329], [4.782, 1.946, 11.004], [6.095, 4.151, 5.877], [5.514, 6.847, 13.446], [1.507, 3.139, 6.263], [9.418, 0.23, 6.094], [1.895, 8.281, 10.043], [2.141, 4.634, 6.024], [0.182, 6.115, 6.086], [5.865, 2.946, 10.294], [10.441, 2.784, 5.93], [6.279, 2.517, 6.067], [1.749, 6.162, 6.416], [7.219, 9.412, 6.946], [8.988, 1.961, 8.017], [3.956, 2.63, 12.252], [8.546, 4.914, 11.192], [2.459, 2.173, 5.366], [8.832, 9.543, 7.046], [6.249, 4.534, 12.601], [4.316, 8.739, 10.908], [8.898, 8.21, 11.22], [2.41, 8.051, 12.604], [9.32, 8.074, 6.65], [2.61, 7.685, 8.736], [4.846, 8.746, 6.407], [6.202, 2.205, 7.666], [6.778, 5.261, 6.868], [5.91, 7.229, 14.948], [9.443, 6.507, 7.022], [0.162, 0.982, 10.143], [7.969, 2.667, 12.519], [1.699, 2.822, 7.858], [9.465, 6.393, 8.653], [7.808, 2.2, 5.616], [9.016, 9.146, 12.562], [1.178, 1.979, 12.351], [3.26, 8.761, 6.183], [7.416, 6.945, 15.406], [5.09, 1.649, 5.351], [9.194, 1.832, 6.392], [3.546, 1.563, 9.963], [2.749, 8.889, 11.286], [9.324, 9.931, 8.545], [5.693, 6.454, 10.938], [3.969, 6.852, 9.049], [2.619, 8.9, 7.661], [6.53, 4.688, 8.367], [10.423, 10.016, 12.436], [7.879, 4.35, 12.574], [3.077, 2.262, 8.494], [6.088, 8.315, 7.313], [6.265, 6.781, 6.823], [8.953, 6.689, 14.687], [2.285, 10.401, 11.501], [3.602, 1.123, 5.836], [5.839, 0.965, 11.726], [8.343, 5.433, 6.523], [1.749, 6.509, 8.024], [7.941, 10.378, 12.638], [8.867, 8.173, 13.845], [5.746, 3.326, 8.744], [9.265, 0.902, 9.263], [5.056, 7.588, 10.013], [5.972, 8.356, 8.946], [3.092, 10.142, 5.333], [4.138, 3.494, 8.594], [4.45, 0.025, 20.597], [0.109, 7.888, 24.643], [0.158, 9.639, 26.598], [10.108, 4.686, 17.998], [1.523, 9.638, 25.123], [7.263, 9.774, 19.17], [1.227, 2.662, 23.002], [6.772, 2.631, 25.142], [10.307, 7.892, 22.543], [5.361, 0.886, 24.653], [2.33, 6.201, 21.111], [1.158, 8.04, 21.075], [9.364, 4.382, 26.234], [2.474, 9.71, 15.943], [8.216, 9.635, 26.663], [7.628, 6.23, 21.32], [6.439, 2.686, 23.065], [7.884, 4.381, 24.855], [9.295, 2.499, 22.434], [6.772, 6.132, 25.141], [2.959, 9.636, 26.658], [8.218, 6.135, 26.663], [1.523, 2.637, 25.12], [6.47, 9.571, 22.993], [4.981, 7.855, 22.537], [9.131, 6.087, 22.782], [1.541, 6.122, 19.208], [6.775, 9.633, 25.137], [1.25, 9.66, 22.983], [3.899, 6.178, 22.804], [5.402, 2.631, 26.614], [5.357, 4.381, 24.655], [1.522, 6.138, 25.123], [2.638, 7.888, 24.839], [9.204, 9.709, 22.819], [7.887, 7.883, 24.85], [9.362, 7.884, 26.233], [4.958, 4.41, 22.537], [6.334, 4.348, 21.048], [5.358, 7.877, 24.655], [8.217, 2.631, 26.667], [9.364, 0.884, 26.232], [5.403, 6.13, 26.614], [2.362, 2.837, 21.225], [0.107, 4.386, 24.642], [7.762, 9.532, 21.34], [0.842, 6.243, 11.473], [9.398, 0.193, 20.562], [0.159, 2.637, 26.599], [10.287, 4.413, 22.536], [4.529, 2.972, 16.671], [4.105, 4.385, 26.236], [5.402, 9.634, 26.604], [2.548, 9.559, 21.275], [1.179, 6.146, 22.899], [2.641, 0.885, 24.837], [8.858, 7.836, 21.08], [4.106, 7.884, 26.236], [6.433, 6.155, 22.96], [6.324, 7.934, 20.974], [5.196, 0.78, 22.521], [2.636, 4.39, 24.839], [0.158, 6.135, 26.6], [5.247, 9.712, 18.965], [0.112, 0.891, 24.641], [4.107, 0.884, 26.234], [1.562, 0.903, 21.063], [8.821, 4.559, 20.79], [7.889, 0.884, 24.847], [3.459, 7.839, 16.139], [2.96, 2.636, 26.65], [2.96, 6.138, 26.655], [3.18, 3.646, 17.695], [0.212, 6.698, 13.945], [1.04, 4.354, 21.042], [5.039, 6.21, 16.015], [2.302, 3.438, 12.124], [4.227, 4.943, 18.46], [2.805, 9.978, 18.715], [1.91, 3.902, 10.544], [2.776, 6.688, 14.669], [1.715, 7.496, 17.03], [7.965, 1.318, 17.073], [1.831, 0.105, 17.355], [5.722, 6.088, 17.877], [3.65, 7.836, 20.882], [8.552, 5.276, 13.781], [10.497, 0.806, 22.492], [5.405, 0.68, 17.625], [9.867, 7.605, 18.55], [6.304, 2.088, 16.726], [9.767, 6.483, 16.102], [2.234, 1.755, 16.962], [4.798, 7.928, 18.023], [6.799, 0.944, 21.246], [3.602, 5.315, 12.307], [3.552, 4.52, 21.057], [3.997, 2.435, 22.393], [8.386, 4.294, 18.703], [5.139, 8.604, 15.283], [7.303, 6.0, 19.038], [8.797, 0.56, 18.723], [3.879, 9.63, 22.833], [2.015, 4.558, 16.812], [0.046, 0.088, 17.729], [7.615, 2.772, 21.387], [6.342, 1.933, 15.044], [8.24, 2.429, 19.439], [6.856, 3.861, 17.372], [1.536, 4.449, 13.43], [2.642, 2.794, 19.19], [0.367, 6.464, 17.783], [1.726, 6.39, 13.172], [9.581, 6.469, 10.599]]}, "structure_after_r2SCAN": {"cell_angstrom": [10.5, 10.5, 32.0], "elements": "O Si Si O O Si Si O O Si O O O O O O Si Si O O O O O Si O O O O O Si O O Si Si Si O O O O O Si O Si O O Si O Si O O O O O O Si Si Si O Si O Si O O O O O Si Si Si O O O O O O O Hf O O Hf Hf O Hf O Hf O O Hf O O O Hf O O Hf O Hf O O Hf O O O O Hf O O O Hf Hf O O O Hf O Hf O Hf O O O Hf O Hf O Hf O O O Hf O O Hf O O Hf O Hf O O O Hf O O W O O O W O O O O O O W Sn O O Sn O O W O O O O O O O Sn O O Sn O O O Sn O O O O O W W Sn", "tags": "011101101001001000001100111100000101100011010011010001100011010011011000122121121211212112122221111211222212211222212111211221121211122122112122111111111111111111111111111111111111111111", "positions_angstrom": [[3.617, 1.126, 7.467], [0.65, 0.47, 11.7], [7.327, 1.183, 11.786], [7.945, 1.096, 10.273], [2.63, 7.328, 5.64], [4.928, 5.668, 12.292], [4.671, 1.941, 11.004], [6.095, 4.151, 5.877], [5.06, 6.666, 13.537], [1.507, 3.139, 6.263], [9.418, 0.23, 6.094], [1.86, 8.28, 10.02], [2.141, 4.634, 6.024], [0.182, 6.115, 6.086], [5.799, 2.907, 10.293], [10.441, 2.784, 5.93], [6.279, 2.517, 6.067], [1.749, 6.162, 6.416], [7.219, 9.412, 6.946], [8.988, 1.961, 8.017], [3.802, 2.581, 12.245], [8.37, 4.854, 11.136], [2.459, 2.173, 5.366], [8.832, 9.543, 7.046], [5.98, 4.459, 12.479], [4.259, 8.847, 10.822], [8.757, 8.121, 11.249], [2.495, 7.914, 12.524], [9.32, 8.074, 6.65], [2.61, 7.685, 8.736], [4.846, 8.746, 6.407], [6.202, 2.205, 7.666], [6.778, 5.261, 6.868], [5.265, 6.984, 15.088], [9.443, 6.507, 7.022], [0.01, 0.937, 10.272], [7.767, 2.631, 12.484], [1.699, 2.822, 7.858], [9.465, 6.393, 8.653], [7.808, 2.2, 5.616], [8.816, 9.061, 12.587], [1.04, 1.874, 12.493], [3.26, 8.761, 6.183], [6.829, 6.888, 15.44], [5.09, 1.649, 5.351], [9.194, 1.832, 6.392], [3.471, 1.535, 9.946], [2.703, 8.882, 11.265], [9.324, 9.931, 8.545], [5.55, 6.533, 11.036], [3.969, 6.852, 9.049], [2.619, 8.9, 7.661], [6.53, 4.688, 8.367], [10.266, 9.889, 12.535], [7.6, 4.301, 12.465], [3.077, 2.262, 8.494], [6.088, 8.315, 7.313], [6.265, 6.781, 6.823], [8.253, 6.649, 14.648], [2.135, 10.338, 11.573], [3.602, 1.123, 5.836], [5.702, 0.918, 11.702], [8.343, 5.433, 6.523], [1.749, 6.509, 8.024], [7.813, 10.349, 12.581], [8.396, 8.112, 13.844], [5.746, 3.326, 8.744], [9.196, 0.89, 9.275], [5.016, 7.642, 10.018], [5.972, 8.356, 8.946], [3.092, 10.142, 5.333], [4.138, 3.494, 8.594], [3.2, -0.3, 20.646], [-1.277, 7.612, 24.68], [-1.228, 9.364, 26.635], [8.804, 4.579, 17.866], [0.138, 9.362, 25.16], [6.154, 9.452, 19.27], [-0.123, 2.367, 23.041], [5.387, 2.355, 25.178], [9.006, 7.611, 22.579], [3.976, 0.61, 24.69], [1.049, 5.908, 21.169], [-0.125, 7.718, 21.113], [7.978, 4.106, 26.27], [1.292, 9.28, 16.09], [6.831, 9.36, 26.7], [6.343, 5.975, 21.325], [5.11, 2.42, 23.084], [6.498, 4.105, 24.892], [7.964, 2.231, 22.496], [5.387, 5.856, 25.178], [1.574, 9.36, 26.694], [6.832, 5.859, 26.7], [0.138, 2.361, 25.157], [5.129, 9.289, 23.026], [3.645, 7.601, 22.553], [7.784, 5.82, 22.818], [0.397, 5.688, 19.244], [5.39, 9.357, 25.174], [-0.095, 9.372, 22.994], [2.565, 5.917, 22.816], [4.017, 2.355, 26.65], [3.971, 4.105, 24.692], [0.137, 5.862, 25.16], [1.253, 7.612, 24.876], [7.883, 9.424, 22.918], [6.501, 7.607, 24.886], [7.977, 7.608, 26.27], [3.654, 4.137, 22.558], [5.052, 4.063, 21.07], [3.972, 7.601, 24.691], [6.831, 2.355, 26.703], [7.979, 0.609, 26.269], [4.018, 5.854, 26.651], [1.049, 2.558, 21.295], [-1.279, 4.111, 24.678], [6.511, 9.294, 21.439], [0.749, 6.16, 11.274], [8.177, -0.078, 20.681], [-1.226, 2.361, 26.636], [8.952, 4.151, 22.584], [3.313, 2.571, 16.854], [2.72, 4.109, 26.272], [4.016, 9.358, 26.641], [1.237, 9.277, 21.254], [-0.167, 5.868, 22.958], [1.255, 0.61, 24.874], [7.564, 7.576, 21.105], [2.72, 7.608, 26.272], [5.088, 5.93, 22.931], [4.984, 7.796, 20.903], [3.861, 0.495, 22.539], [1.251, 4.114, 24.876], [-1.227, 5.859, 26.636], [4.157, 9.155, 19.211], [-1.274, 0.615, 24.678], [2.721, 0.608, 26.27], [0.285, 0.63, 21.114], [7.556, 4.312, 20.846], [6.504, 0.608, 24.883], [2.624, 7.663, 16.156], [1.574, 2.361, 26.687], [1.574, 5.862, 26.691], [1.892, 3.272, 17.763], [0.085, 7.072, 13.626], [-0.257, 4.088, 21.127], [4.518, 5.801, 16.015], [2.118, 3.362, 12.133], [2.927, 4.633, 18.442], [1.414, 9.588, 18.911], [1.687, 3.668, 10.531], [2.409, 6.454, 14.659], [1.114, 6.802, 17.074], [6.77, 1.027, 17.208], [0.597, -0.285, 17.463], [4.57, 5.571, 17.928], [2.377, 7.561, 20.87], [8.128, 5.298, 13.683], [9.19, 0.533, 22.531], [4.226, 0.202, 17.816], [9.143, 7.478, 18.29], [5.036, 1.636, 16.926], [9.283, 6.328, 15.852], [1.099, 1.347, 17.092], [3.739, 7.5, 18.074], [5.509, 0.674, 21.272], [3.372, 5.179, 12.164], [2.27, 4.217, 21.092], [2.68, 2.155, 22.448], [7.243, 4.014, 18.773], [4.43, 8.304, 15.492], [6.132, 5.717, 19.115], [7.619, 0.271, 18.82], [2.53, 9.354, 22.855], [0.729, 4.093, 16.795], [-1.189, -0.182, 17.784], [6.315, 2.496, 21.419], [5.034, 1.419, 15.255], [7.163, 2.155, 19.547], [5.592, 3.489, 17.622], [1.222, 4.462, 13.289], [1.273, 2.521, 19.272], [-0.506, 6.127, 17.67], [1.51, 6.394, 13.017], [9.436, 6.405, 10.583]]}, "run_times": ["melt and quench of 2 cells with the learned potential PET-MAD, 64 runs (186 atoms): 2,515 to 9,291 s each on 4 vCPUs (AMD EPYC, Intel Xeon).", "r²SCAN relaxation, 127 runs (186 atoms): 167 to 864 s each on 16 vCPUs (AMD EPYC, Intel Xeon).", "HSE06 single point, 4 runs (186 atoms): 613 to 890 s each on 16 vCPUs (AMD EPYC)."]}